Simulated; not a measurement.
{"formula": "Hf2ZrNbN", "space_group": "P4/mmm", "property": "electric field gradients and quadrupole couplings", "method": {"name": "r²SCAN", "program": "dft", "known_error": "In our tests on 74 crystals, 83 quadrupole couplings of various elements lay typically 10% from the measured ones, and within 25% four times in five, though small ones can be far off."}, "notes": ["The gradients are for atoms at rest. Vzz is the tensor's principal value of largest size. A coupling is the size of eQVzz/h, for the isotope's tabulated quadrupole moment Q (Stone, IAEA, INDC(NDS)-0833, 2021).", "Spin–orbit coupling is left out, which can move the gradients at and beside Hf. In our tests it moved some heavy elements' by next to nothing, and Bi's in Bi₂Se₃ by over half."], "caution": "Some of these results are doubtful; see the notes after them.", "structure": {"cell": {"a": 4.425, "c": 4.541}, "sites": [["Hf", "2e", 0, 0.5, 0.5], ["Zr", "1a", 0, 0, 0], ["Nb", "1c", 0.5, 0.5, 0], ["N", "1b", 0, 0, 0.5]], "relaxed_in": "r²SCAN", "starting_structure": "a calculated one from the Alexandria database"}, "values": {"sites": {"Hf": {"Vzz_1e21_V_per_m2": -27.9, "asymmetry": 0.0, "isotope": "177Hf", "quadrupole_coupling_size_MHz": 2274, "highest_NQR_line_MHz": 487}, "Zr": {"Vzz_1e21_V_per_m2": -10.3, "asymmetry": 0.0, "isotope": "91Zr", "quadrupole_coupling_size_MHz": 43.7, "highest_NQR_line_MHz": 13.1}, "Nb": {"Vzz_1e21_V_per_m2": -1.94, "asymmetry": 0.0, "Vzz_axis": "along c", "isotope": "93Nb", "quadrupole_coupling_size_MHz": 15.0, "highest_NQR_line_MHz": 2.5}, "N": {"Vzz_1e21_V_per_m2": 0.5, "asymmetry": 0.0, "isotope": "14N", "quadrupole_coupling_size_MHz": 0.246, "highest_NQR_line_MHz": 0.184}}}, "ground_state": {"method": "r²SCAN", "program": "dft", "energy_above_hull_meV_per_atom": 72, "magnetic_order": "none"}, "notes_on_the_results": {"notes": ["At Nb, a coarser mesh of k-points changes the gradient by 6%.", "By Löwdin's projections, Nb's d orbitals hold 4.35 electrons, and dxy + dx²−y² − (dxz + dyz)/2 − dz² is −0.01, with z along the axis of Vzz. These counts move charge from anions to cations, so they compare only between sites with like neighbours, and to about 0.03 electron. A positive imbalance makes Vzz more positive, but uneven p orbitals, which aren't counted, often outweigh it.", "At Hf, Zr and N, a coarser mesh of k-points may change the gradient by up to a quarter, or by 0.04 × 10²¹ V/m² where it is small."]}, "run_times": {"this_property": ["r²SCAN single point with electric field gradients, 2 runs (5 atoms): 21 s (2,000 k-points) and 38 s (4,356 k-points) on 4 vCPUs (AMD EPYC).", "r²SCAN single point (5 atoms, 972 k-points): 15 s on 4 vCPUs (AMD EPYC).", "Together these used 4.9 vCPU-minutes."]}}